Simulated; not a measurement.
{"formula": "La5Ni2Zn", "space_group": "I4/mcm", "property": "orbital make-up of the electronic states", "method": {"name": "r²SCAN, with Löwdin's projections of the states", "program": "our DFT code", "known_error": "In our tests on 61 crystals, our DFT code and VASP agreed within 0.05 eV on a centre and 1 point on a share nine times in ten, but another choice of orbitals often changes a share by 10 to 60% of itself, and typically moves a centre by 0.1 eV, or by 0.3 for an early metal's d and 0.7 for a metal's p."}, "notes": ["Our DFT code projects the states on free atoms' orbitals, made orthogonal by Löwdin's method, and our own script averages over energy, so counts and shares are approximate.", "A shell's centre is the mean energy of the middle 80% of its filled states, over all its element's atoms, and its marks are the means around their 10% and 90% points. Its count includes its share of the bonds, so a formally empty shell has one too.", "In our tests against measurement (in arXiv:1505.05245 and arXiv:2007.11150), r²SCAN put the d states of Zn and Cd 1.6 to 3.2 eV too high.", "Energies are from the Fermi level, and states are counted down to −12 eV, or −17 for La 5d and Zn 3d. A shell may have gaps between its marks, so its centre is a mean and needn't be a level. Weight in a distant band can pull a mark far out, and the centre too.", "Densities of states are of both spins, and are converged to about 5%, except beside narrow peaks and in dips. Those at the Fermi level are averaged over about 0.1 eV, so beside a steep edge they take in its tail.", "The rest of the states lies in shells that aren't named, such as most elements' outer s, or in no orbital, as between the atoms. Most metals' empty p shells aren't projected on, so their neighbours' counts and shares take in part of that weight.", "The d shell of La is wide enough to take in part of the neighbours' states, so its weight in the filled states and at the Fermi level can be too high.", "The f shell of La is empty in the free atom, so its count is mixed in from other states, and its weight in the filled states and at the Fermi level depends much on the projection."], "caution": "The crystal's structure or ground state is in some doubt; see the notes after the results.", "values": {"filled_shells": {"La 5d": {"electrons_per_atom": 2.4, "centre_eV": -1.47, "lower_mark_eV": -3.5, "upper_mark_eV": -0.3}, "La 4f": {"electrons_per_atom": 0.2, "centre_eV": -1.19, "lower_mark_eV": -2.8, "upper_mark_eV": -0.2}, "Ni 3d": {"electrons_per_atom": 8.8, "centre_eV": -1.96, "lower_mark_eV": -2.4, "upper_mark_eV": -1.3}, "Zn 3d": {"electrons_per_atom": 9.9, "centre_eV": -7.03, "lower_mark_eV": -7.1, "upper_mark_eV": -7.0}}, "states_at_the_fermi_level_per_eV_per_atom": 0.91, "mean_states_per_eV_per_atom_in_ranges_from_the_fermi_level": {"−1.5 to 0 eV": 0.95, "−0.3 to 0 eV": 0.84, "0 to 0.3 eV": 1.01, "0 to 1.5 eV": 1.34}, "shares_at_the_fermi_level_percent": {"La 5d": 70, "Ni 3d": 9, "La 4f": 7, "the rest": 14}, "states_at_the_fermi_level_per_eV_per_atom_of_its_element": {"La 5d": 1.01, "La 4f": 0.11, "Ni 3d": 0.31, "Zn 3d": 0.011}}, "structure": {"cell": {"a": 8.078, "c": 13.236}, "sites": [["La", "4c", 0, 0, 0], ["La", "16l", 0.1596, 0.6596, 0.1393], ["Ni", "8h", 0.3825, 0.8825, 0], ["Zn", "4a", 0, 0, 0.25]], "relaxed_in": "r²SCAN", "starting_structure": "a calculated one from the Alexandria database"}, "ground_state": {"method": "r²SCAN", "program": "our DFT code", "energy_above_hull_meV_per_atom": 28, "magnetic_order": "ferromagnetic"}, "notes_on_the_results": {"notes": ["Within 1.5 eV of the Fermi level the density of states, per eV and atom and averaged over about 0.1 eV, is highest (1.81) at the lower end of that range. Within 1.5 eV of the Fermi level it is lowest (0.77) at −1.10 eV.", "The remaining notes are on the crystal's structure and ground state.", "DFT often gives a metal weak moments that the real one lacks, so this one's may not be real."]}, "run_times": {"this_property": ["Our DFT code, r²SCAN single point with density of states (16 atoms, 6×6×6 k-mesh, 10×10×10 k-mesh for the density of states, spin-polarised): 3.2 min on 16 vCPUs (Intel Xeon)."]}}